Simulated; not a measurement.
{"material": "Hf0.5Zr0.5O2 with Y on 6.25% of the cation sites, Ti on 3.12% of the cation sites and compensating vacancies on 1.56% of the O sites, stress-free", "series": ["Hf0.5Zr0.5O2 with 2 X on cation sites, 1 Ti on cation sites and 1 anion vacancy, in a cell of 32 formula units, stress-free: the element X changes", "Hf0.5Zr0.5O2 with 2 Y on cation sites, 1 X on cation sites and 1 anion vacancy, in a cell of 32 formula units, stress-free: the element X changes", "Fluorite oxides with 2 Y on cation sites, 1 Ti on cation sites and 1 anion vacancy, in a cell of 32 formula units, stress-free: the host changes", "Hf0.5Zr0.5O2 with 2n Y on cation sites, n Ti on cation sites and n anion vacancies, in a cell of 32 formula units, stress-free: the number n changes"], "method": "Plane-wave PAW DFT in our DFT code, with static nuclei, in a neutral periodic cell of 32 formula units, Zr15Hf14Y2TiO63. Structures were searched with the learned potential PET-MAD, which also proposed the steps, and relaxed on r²SCAN+rVV10's forces at the k-point (¼, ¼, ¼). Values in r²SCAN, PBEsol and LDA are each relaxed again in that functional, on its own lattice, and HSE06's are single points on the r²SCAN+rVV10 structures. Energies, gaps and charges are taken on four k-points that include Γ, after a search for lower electronic states, which also tries spin in the main method, and in the others if the gap is narrow. A gap is between the last filled and the first empty level there, a defect's included. The smooth cutoff is centred at 570 eV, or 510 eV in HSE06. The cell's edges are free and its angles held. The polar phase's long axis is a, its polar and spacer layers alternate along b, and its polar axis is c. Space groups are those of the pure oxides. The starting state was tested for a plateau by relaxing its atoms further, towards 0.001 eV/Å, and then its cell if they moved, and any fall of over 0.5 meV per formula unit was kept. The reversed states and any minimum on a route weren't tested so. The cations are in one fixed quasi-random arrangement. Coordinations are Hoppe's effective ones, with their weighted bond lengths. The dopants' and vacancies' sites aren't searched again in the reversed state, so it can differ in energy. Uniform reversal is a climbing elastic band on which the rows of anions along c are held in step, as is the ions' net shift along a and b. The atoms are otherwise free. A barrier is its top over the starting state. That top wasn't tested for a second unstable direction, so a lower way may lie beside it. The polarisation is half the charge that a reversal moves along c, by Berry phases. Those phases, and the images' and the reversed state's energies, are at (¼, ¼, ¼). The steepest slope is the field along c at which the band's own path would run downhill throughout. Nothing is relaxed in a field, so it only estimates the intrinsic coercive field. Real films switch by nuclei and moving walls, at lower fields. The free path holds no atoms, and its barrier depends on the cell's size. It was searched with PET-MAD, on which its way between the saddles rests. The other methods have only the saddle that is highest in the main one.", "known_errors": ["The checks against measurements give mean differences, for r²SCAN+rVV10 unless another method is named. Our marks were set beforehand. A value's is in brackets, and changes between compositions or stresses have to be within 50% of their size, with 80% going the right way.", "The polarisation by the tetragonal route, against spontaneous ones inferred from Y-doped HfO2 films: 12% off on 3 values (mark 20%). This met our marks.", "That polarisation, against √3 times the remanent one of (111) HfO2 films with Ce, Y or Zr: 2.1 times as large on 5 values (mark 20%); the changes are 46% off; 2 of 2 go the right way. This missed our marks. A remanent value counts only the part of a film that is polar and switches.", "The steepest slope of a uniform reversal's energy against its polarisation, on the route where it's least, against the coercive fields along c of (111) HfO2 films with Ce, Y or Zr: 7.7 times as large on 5 values (mark 50%). This missed our marks. Films switch by nuclei and moving walls.", "Barriers have no measured values. Other dopants weren't checked, nor the effects of vacancies or strain.", "VASP's r²SCAN+rVV10 differs by 4% on 22 barriers (of 74 meV per formula unit on average).", "In undoped crystals, on 24 barriers (of 106 meV per formula unit on average), the differences from the RPA are 5% for r²SCAN+rVV10, 7% for r²SCAN, 5% for PBEsol, 9% for LDA and 12% for HSE06.", "The free path is searched twice, the second time harder, and the lower sound one is kept. ", "Our DFT code warns that the Berry phases' mesh is coarse, but 2×2×4 k-points changed 15 polarisations by 0.3% at most.", "Another quasi-random arrangement of the dopants changed 48 uniform barriers by 11% on average, and 37 meV per formula unit at most."], "starting_state": {"r²SCAN+rVV10": {"a_b_c_A": [5.247, 5.062, 5.088], "volume_per_cation_site_A3": 33.79, "by_element": {"Y": {"coordination": 6.8, "bond_A": 2.27, "bader_charge_e": 2.25}, "Hf": {"coordination": 6.7, "bond_A": 2.129, "bader_charge_e": 2.73}, "Zr": {"coordination": 6.7, "bond_A": 2.144, "bader_charge_e": 2.69}, "Ti": {"coordination": 5.6, "bond_A": 1.986, "bader_charge_e": 2.32}, "O": {"coordination": 3.4, "bond_A": 2.135, "bader_charge_e": -1.35}}, "mean_anion_shifts_from_fluorite_A": {"tetragonal_along_a": 0.331, "polar_along_c": 0.264, "antipolar_along_c": 0.258}}, "gap_eV": {"r²SCAN+rVV10": 3.1, "HSE06": 4.37}}, "uniform_reversal": {"by the tetragonal structure": {"motion": "The threefold oxygens go back through their fluorite sites, and the same layers end polar.", "barrier_meV_per_formula_unit": {"r²SCAN+rVV10": 33.7, "r²SCAN": 34.3, "PBEsol": 32.7, "HSE06": 34.3}, "polarisation_uC_per_cm2": {"r²SCAN+rVV10": 48.4, "r²SCAN": 46.8, "PBEsol": 49.2, "LDA": 51.0}, "steepest_slope_as_a_field_there_and_back_MV_per_cm": {"r²SCAN+rVV10": [9.7, 10.2], "r²SCAN": [9.8, 9.8], "PBEsol": [9.5, 10.0], "LDA": [8.4, 10.1]}, "reversed_state's_energy_meV_per_formula_unit": {"r²SCAN+rVV10": 2.6, "r²SCAN": 2.9, "PBEsol": 2.4, "LDA": 1.9}, "r²SCAN+rVV10": {"tetragonal_minimum": "yes", "anions'_mean_travel_against_the_cations_A": 0.528, "effective_charge_of_an_anion_over_that_travel_e": -1.96, "images": {"charge_switched_uC_per_cm2": [0.0, 7.6, 15.9, 26.6, 35.6, 46.3, 54.5, 63.7, 71.3, 77.8, 85.1, 91.1, 96.8], "energy_meV_per_formula_unit": [0.0, 7.6, 23.8, 33.6, 27.6, 15.3, 9.0, 15.7, 24.5, 28.0, 21.5, 8.8, 2.6], "largest_force_left_eV_per_A": 0.04}}, "top": {"r²SCAN+rVV10": {"a_b_c_A": [5.208, 5.084, 5.087], "volume_per_cation_site_A3": 33.67, "by_element": {"Y": {"coordination": 7.4, "bond_A": 2.302, "bader_charge_e": 2.26}, "Hf": {"coordination": 6.3, "bond_A": 2.122, "bader_charge_e": 2.73}, "Zr": {"coordination": 6.5, "bond_A": 2.143, "bader_charge_e": 2.69}, "Ti": {"coordination": 4.8, "bond_A": 1.956, "bader_charge_e": 2.32}, "O": {"coordination": 3.2, "bond_A": 2.134, "bader_charge_e": -1.36}}, "mean_anion_shifts_from_fluorite_A": {"tetragonal_along_a": 0.272, "polar_along_c": 0.111, "antipolar_along_c": 0.084}}, "gap_eV": {"r²SCAN+rVV10": 3.25, "HSE06": 4.52}}}, "with the layers changing roles": {"motion": "The spacer layers turn polar as the polar ones turn into spacers. Halfway is the Pbcn structure, or the tetragonal one where the antipolar shift vanishes.", "barrier_meV_per_formula_unit": {"r²SCAN+rVV10": 33.2, "r²SCAN": 34.5, "PBEsol": 32.3, "LDA": 28.7, "HSE06": 34.3}, "polarisation_uC_per_cm2": {"r²SCAN+rVV10": 48.3, "r²SCAN": 46.5, "PBEsol": 48.8, "LDA": 50.7}, "steepest_slope_as_a_field_there_and_back_MV_per_cm": {"r²SCAN+rVV10": [9.4, 8.2], "r²SCAN": [9.4, 8.1], "PBEsol": [9.2, 7.9], "LDA": [8.1, 7.3]}, "reversed_state's_energy_meV_per_formula_unit": {"r²SCAN+rVV10": 8.1, "r²SCAN": 7.8, "PBEsol": 8.8, "LDA": 10.1}, "antipolar_shift_near_halfway_A": {"r²SCAN+rVV10": 0.01, "r²SCAN": 0.01, "PBEsol": 0.01, "LDA": 0.01}, "r²SCAN+rVV10": {"anions'_mean_travel_against_the_cations_A": 0.529, "effective_charge_of_an_anion_over_that_travel_e": -1.96, "images": {"charge_switched_uC_per_cm2": [0.0, 5.1, 10.3, 17.2, 27.0, 30.8, 36.3, 45.8, 56.9, 65.4, 73.3, 79.8, 85.7, 91.2, 96.6], "energy_meV_per_formula_unit": [0.0, 3.5, 12.4, 25.3, 33.1, 32.0, 27.4, 18.4, 16.3, 25.7, 31.2, 29.5, 21.8, 12.4, 8.1], "largest_force_left_eV_per_A": 0.07}}, "top": {"r²SCAN+rVV10": {"a_b_c_A": [5.206, 5.084, 5.085], "volume_per_cation_site_A3": 33.65, "by_element": {"Y": {"coordination": 7.4, "bond_A": 2.301, "bader_charge_e": 2.26}, "Hf": {"coordination": 6.4, "bond_A": 2.125, "bader_charge_e": 2.73}, "Zr": {"coordination": 6.4, "bond_A": 2.143, "bader_charge_e": 2.69}, "Ti": {"coordination": 4.8, "bond_A": 1.966, "bader_charge_e": 2.32}, "O": {"coordination": 3.3, "bond_A": 2.136, "bader_charge_e": -1.36}}, "mean_anion_shifts_from_fluorite_A": {"tetragonal_along_a": 0.271, "polar_along_c": 0.109, "antipolar_along_c": 0.083}}, "gap_eV": {"r²SCAN+rVV10": 3.19, "HSE06": 4.45}}}, "across the cation planes": {"motion": "The threefold oxygens go on through a plane of cations, by the Pbcm structure. That moves charge the opposite way to the other two routes.", "barrier_meV_per_formula_unit": {"r²SCAN+rVV10": 139.9, "r²SCAN": 149.1, "PBEsol": 140.6, "LDA": 140.1, "HSE06": 164.9}, "polarisation_uC_per_cm2": {"r²SCAN+rVV10": 67.6, "r²SCAN": 68.7, "PBEsol": 67.3, "LDA": 67.4}, "steepest_slope_as_a_field_there_and_back_MV_per_cm": {"r²SCAN+rVV10": [15.3, 17.0], "r²SCAN": [16.0, 18.0], "PBEsol": [15.8, 17.4], "LDA": [16.5, 18.1]}, "reversed_state's_energy_meV_per_formula_unit": {"r²SCAN+rVV10": 7.6, "r²SCAN": 7.6, "PBEsol": 6.5, "LDA": 6.5}, "r²SCAN+rVV10": {"anions'_mean_travel_against_the_cations_A": 0.715, "effective_charge_of_an_anion_over_that_travel_e": -2.03, "images": {"charge_switched_uC_per_cm2": [0.0, 7.9, 18.0, 31.3, 48.9, 69.5, 88.2, 105.1, 117.7, 127.7, 135.3], "energy_meV_per_formula_unit": [0.0, 7.6, 35.2, 76.9, 119.3, 140.0, 123.5, 87.3, 48.2, 16.0, 7.6], "largest_force_left_eV_per_A": 0.04}}, "top": {"r²SCAN+rVV10": {"a_b_c_A": [5.276, 5.014, 5.018], "volume_per_cation_site_A3": 33.18, "by_element": {"Y": {"coordination": 6.6, "bond_A": 2.271, "bader_charge_e": 2.24}, "Hf": {"coordination": 6.1, "bond_A": 2.11, "bader_charge_e": 2.71}, "Zr": {"coordination": 6.2, "bond_A": 2.133, "bader_charge_e": 2.67}, "Ti": {"coordination": 4.8, "bond_A": 1.902, "bader_charge_e": 2.29}, "O": {"coordination": 3.0, "bond_A": 2.107, "bader_charge_e": -1.35}}, "mean_anion_shifts_from_fluorite_A": {"tetragonal_along_a": 0.342, "polar_along_c": 0.625, "antipolar_along_c": 0.622}}, "gap_eV": {"r²SCAN+rVV10": 3.27, "HSE06": 4.55}}}}, "easiest_uniform_route": {"r²SCAN+rVV10": "with the layers changing roles or by the tetragonal structure (within 2 meV)", "r²SCAN": "by the tetragonal structure or with the layers changing roles (within 2 meV)", "PBEsol": "with the layers changing roles or by the tetragonal structure (within 2 meV)", "HSE06": "by the tetragonal structure or with the layers changing roles (within 2 meV)"}, "lowest_free_path_found": {"search": "PET-MAD relaxed 14 paths, towards 3 reversed states. The one that was kept, by its r²SCAN+rVV10 top, began as the route by the tetragonal structure, taken as a moving front. It has 2 high summits in PET-MAD, of which r²SCAN+rVV10 refined 1.", "barrier_meV_per_formula_unit": {"r²SCAN+rVV10": 26.6, "r²SCAN": 26.1, "PBEsol": 25.2, "LDA": 20.9, "HSE06": 24.9}, "r²SCAN+rVV10": {"barrier_eV_per_cell": 0.85, "barrier_over_the_lowest_uniform_one": 0.8, "rows_of_oxygen_at_the_top": {"under a fifth of the way": 3, "on their way": 5, "over four fifths of the way": 0}}, "top": {"r²SCAN+rVV10": {"a_b_c_A": [5.216, 5.082, 5.097], "volume_per_cation_site_A3": 33.78, "by_element": {"Y": {"coordination": 7.3, "bond_A": 2.305, "bader_charge_e": 2.26}, "Hf": {"coordination": 6.4, "bond_A": 2.124, "bader_charge_e": 2.73}, "Zr": {"coordination": 6.5, "bond_A": 2.142, "bader_charge_e": 2.69}, "Ti": {"coordination": 5.1, "bond_A": 1.952, "bader_charge_e": 2.33}, "O": {"coordination": 3.3, "bond_A": 2.134, "bader_charge_e": -1.36}}, "mean_anion_shifts_from_fluorite_A": {"tetragonal_along_a": 0.284, "polar_along_c": 0.132, "antipolar_along_c": 0.114}}, "gap_eV": {"r²SCAN+rVV10": 3.31, "HSE06": 4.6}}}, "changes": {"from": "Hf0.5Zr0.5O2, stress-free", "the barrier to uniform reversal by the tetragonal structure, in meV per formula unit": {"r²SCAN+rVV10": -28.5, "r²SCAN": -26.8, "PBEsol": -26.5, "HSE06": -25.1, "methods_agree_on_the_sign": "yes"}, "the barrier to uniform reversal with the layers changing roles, in meV per formula unit": "Not compared, as the two cases' bands pass by different structures halfway.", "the barrier to uniform reversal across the cation planes, in meV per formula unit": {"r²SCAN+rVV10": -8.3, "r²SCAN": -12.7, "PBEsol": -11.8, "LDA": -8.2, "HSE06": -16.6, "methods_agree_on_the_sign": "yes"}, "the barrier on the lowest free path found, in meV per formula unit": {"methods_agree_on_the_sign": "yes", "note": "The two paths lead to different reversed states, by different routes, which the methods can rank differently."}, "the polarisation that reverses by the tetragonal structure, in μC/cm²": {"r²SCAN+rVV10": -5.4, "r²SCAN": -5.2, "PBEsol": -5.3, "LDA": -5.7, "methods_agree_on_the_sign": "yes"}, "the polarisation that reverses across the cation planes, in μC/cm²": {"r²SCAN+rVV10": 0.3, "r²SCAN": 0.2, "PBEsol": 0.3, "LDA": 0.7, "methods_agree_on_the_sign": "too close to tell"}}, "r²SCAN+rVV10_structure_at_the_top_with_the_layers_changing_roles": {"cell_A": [[10.412, 0.0, 0.0], [0.0, 10.167, 0.0], [0.0, 0.0, 10.171]], "fractional_positions": {"Y": "0.0043 0.9971 0.0160; 0.4964 0.4984 0.5087", "Hf": "0.0087 0.0057 0.5069; 0.9933 0.2466 0.7563; 0.0018 0.5029 0.5106; 0.9915 0.7445 0.2568; 0.2581 0.2475 0.5024; 0.2567 0.7562 0.5165; 0.5082 0.2455 0.2675; 0.4950 0.2478 0.7646; 0.5115 0.5095 0.0041; 0.4940 0.7428 0.2560; 0.7457 0.0009 0.7607; 0.7611 0.2475 0.0078; 0.7584 0.2419 0.5103; 0.7621 0.7448 0.0035", "Zr": "0.9972 0.2513 0.2577; 0.0113 0.4974 0.0127; 0.9920 0.7469 0.7589; 0.2486 0.0022 0.2606; 0.2401 0.0069 0.7581; 0.2463 0.2394 0.0013; 0.2408 0.5093 0.7549; 0.2558 0.7457 0.0137; 0.5075 0.0048 0.0127; 0.5068 0.0000 0.5144; 0.4936 0.7496 0.7611; 0.7457 0.0032 0.2590; 0.7381 0.5042 0.2585; 0.7424 0.5029 0.7551; 0.7557 0.7457 0.5091", "Ti": "0.2315 0.5212 0.2862", "O": "0.1473 0.1244 0.1398; 0.1088 0.1440 0.3895; 0.1460 0.1385 0.6337; 0.1119 0.1408 0.8835; 0.1212 0.3741 0.1511; 0.1550 0.4024 0.4086; 0.0858 0.3929 0.6571; 0.1654 0.3929 0.9026; 0.1484 0.6200 0.1473; 0.1044 0.6363 0.3875; 0.1402 0.6369 0.6343; 0.1049 0.6339 0.8918; 0.1053 0.8705 0.1625; 0.1688 0.9033 0.4156; 0.0891 0.8905 0.6550; 0.1650 0.8830 0.9003; 0.3943 0.1470 0.1340; 0.3622 0.1176 0.3884; 0.3966 0.1306 0.6339; 0.3570 0.1105 0.8862; 0.3818 0.3711 0.3559; 0.3401 0.3724 0.6432; 0.4113 0.3550 0.9217; 0.3941 0.6044 0.1427; 0.3423 0.6262 0.3842; 0.3848 0.6325 0.6406; 0.3575 0.6126 0.8910; 0.3491 0.8685 0.1530; 0.4163 0.8573 0.4063; 0.3454 0.8773 0.6512; 0.4142 0.8558 0.9127; 0.6470 0.1352 0.1379; 0.6095 0.1285 0.3904; 0.6482 0.1297 0.6388; 0.6054 0.1380 0.8895; 0.5789 0.3903 0.1520; 0.6537 0.3725 0.3932; 0.5936 0.3807 0.6610; 0.6650 0.3940 0.9095; 0.6445 0.6344 0.1328; 0.6070 0.6356 0.3803; 0.6427 0.6332 0.6378; 0.6100 0.6395 0.8864; 0.5906 0.8908 0.1602; 0.6670 0.8912 0.4086; 0.5921 0.8877 0.6576; 0.6606 0.8944 0.9099; 0.8901 0.1299 0.1434; 0.8592 0.1123 0.3924; 0.8977 0.1157 0.6377; 0.8529 0.1198 0.8837; 0.8484 0.3745 0.1495; 0.9086 0.3595 0.4059; 0.8411 0.3602 0.6534; 0.9183 0.3547 0.9087; 0.8964 0.6222 0.1331; 0.8544 0.6122 0.3867; 0.8925 0.6166 0.6371; 0.8569 0.6081 0.8882; 0.8447 0.8647 0.1537; 0.9195 0.8567 0.4080; 0.8390 0.8616 0.6547; 0.9021 0.8530 0.8991"}}, "run_times": ["tighter r²SCAN+rVV10 relaxations of the phases in our DFT code, 12 runs (95 atoms): 62 to 181 s each on 8 vCPUs (AMD EPYC, Intel Xeon).", "one route's r²SCAN+rVV10 relaxations and elastic bands in our DFT code, with starts and steps from PET-MAD, 3 runs (95 atoms): 658 to 2,802 s each on 8 vCPUs (Intel Xeon).", "a search for paths with PET-MAD, and its r²SCAN+rVV10 saddles in our DFT code, 2 runs (95 atoms): 1,326 to 1,392 s each on 16 vCPUs (AMD EPYC, Intel Xeon).", "r²SCAN+rVV10 single points in our DFT code, with a search for lower electronic states and Bader charges (95 atoms): 1,852 s on 8 vCPUs (Intel Xeon).", "the phases, bands and saddle relaxed again in r²SCAN, in our DFT code, with steps from PET-MAD (95 atoms): 2,758 s on 8 vCPUs (Intel Xeon).", "tighter r²SCAN relaxations of the phases in our DFT code (95 atoms): 348 s on 8 vCPUs (Intel Xeon).", "r²SCAN single points in our DFT code, with a search for lower electronic states (95 atoms): 966 s on 8 vCPUs (Intel Xeon).", "the phases, bands and saddle relaxed again in PBEsol, in our DFT code, with steps from PET-MAD (95 atoms): 1,036 s on 8 vCPUs (Intel Xeon).", "tighter PBEsol relaxations of the phases in our DFT code (95 atoms): 171 s on 8 vCPUs (Intel Xeon).", "PBEsol single points in our DFT code, with a search for lower electronic states (95 atoms): 284 s on 8 vCPUs (Intel Xeon).", "the phases, bands and saddle relaxed again in LDA, in our DFT code, with steps from PET-MAD (95 atoms): 2,255 s on 8 vCPUs (Intel Xeon).", "tighter LDA relaxations of the phases in our DFT code (95 atoms): 152 s on 8 vCPUs (AMD EPYC).", "LDA single points in our DFT code, with a search for lower electronic states (95 atoms): 245 s on 8 vCPUs (Intel Xeon).", "HSE06 single points in our DFT code, with a search for lower electronic states (95 atoms): 2,202 s on 16 vCPUs (AMD EPYC).", "r²SCAN+rVV10 single points in our DFT code, with a search for lower electronic states and Berry phases (95 atoms): 1,987 s on 8 vCPUs (Intel Xeon).", "r²SCAN single points in our DFT code, with a search for lower electronic states and Berry phases (95 atoms): 2,477 s on 8 vCPUs (Intel Xeon).", "PBEsol single points in our DFT code, with a search for lower electronic states and Berry phases (95 atoms): 938 s on 8 vCPUs (Intel Xeon).", "LDA single points in our DFT code, with a search for lower electronic states and Berry phases (95 atoms): 870 s on 8 vCPUs (Intel Xeon).", "r²SCAN+rVV10 single points in our DFT code, with a search for lower electronic states, 2 runs (95 atoms): 177 to 593 s each on 8 vCPUs (AMD EPYC, Intel Xeon)."]}